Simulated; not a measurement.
{"material": "amorphous Si₇₉Mg₂₁ oxide", "family": "silicate, aluminate and oxynitride glasses", "design": {"Al": 0, "Mg": 21, "Sr": 0, "La": 0, "Y": 0, "Sc": 0, "Ta": 0, "Ti": 0, "nitrogen": 0}, "nominal_atomic_percent": {"Si": 28.32, "Mg": 7.53, "O": 64.16}, "method": "A learned potential (a NEP fitted to r²SCAN) cooled 16 melts of about 399 atoms from 4074 K at 7 K/ps in LAMMPS. Anions were kept from pairing in the melts, and any percentage of N in the name is of the anions. The densities and neighbours are the potential's, at 300 K, over the 16 that stayed amorphous. The mean coordination counts the anions around a cation, which lie within 2.7 Å of Mg and 2.1 Å of Si. The neighbours are counted in the same way. The rest are means over small cells, which the potential quenched faster. r²SCAN in the DFT code relaxed the atoms without spin, in a cell whose volume the potential had set, and HSE06 was run on the result. A gap lies between a cell's highest filled and lowest empty levels at Γ, so tail and defect states count. The formation energy is from the elements' crystals and O₂ and N₂ molecules, with no correction. The quench is many orders of magnitude faster than any real melt's, and the glass has no hydrogen or pores, so a deposited film may be denser or lighter. This composition may crystallise or unmix when it is really melted.", "check_against_measurements": {"summary": "This method's density was compared with 56 measurements on bulk silicate, aluminate and oxynitride glasses, of which 23 were new after the potential's last refit. It was 4% low on average and 11% low at worst, in the only glass with Ta, and a change between two glasses was off by 3.7% (root mean square). Only one glass had Ti, and every one with nitrogen also had Mg, Sr, Sc, Y or La. The number density is the same quantity over the known mean mass, so it has the same errors. No deposited film was compared, and nor was any gap, formation energy or coordination number.", "properties": {"density": {"bar": "met", "least_change_taken_as_resolved": "8%"}, "number density": {"bar": "met", "least_change_taken_as_resolved": "8%"}}}, "density_g_per_cm3": {"mean": 2.325, "standard_error": 0.011}, "atoms_per_nm3": {"mean": 69.843, "standard_error": 0.344}, "mean_coordination": {"mean": 4.115, "standard_error": 0.006}, "formation_energy_ev_per_atom": {"mean": -2.892, "standard_error": 0.005}, "r2scan_gap_ev": {"mean": 4.446, "standard_error": 0.112}, "hse06_gap_ev": {"mean": 5.551, "standard_error": 0.114}, "each_glass_density_g_per_cm3": [2.245, 2.386, 2.358, 2.312, 2.259, 2.38, 2.344, 2.348, 2.367, 2.293, 2.285, 2.362, 2.317, 2.315, 2.261, 2.367], "neighbours": {"Mg": {"O": {"number": 4.544, "distance_angstrom": 2.077}}, "Si": {"O": {"number": 4.001, "distance_angstrom": 1.627}}}, "small_cells": {"asked": 6, "relaxed": 6, "with_hse06": 6, "whose_relaxation_ended_early": 0, "with_crystalline_order": 0}, "run_times": ["a learned potential's quench at 7 K/ps in LAMMPS, 4 melts to a run, 4 runs (399 atoms): 4,637 to 5,156 s each on 4 vCPUs (AMD EPYC).", "a learned potential's quench of 6 small cells in LAMMPS (81 atoms): 271 s on 4 vCPUs (AMD EPYC).", "r²SCAN relaxation, 6 runs (78 to 81 atoms): 20 to 71 s each on 16 vCPUs (AMD EPYC, Intel Xeon).", "r²SCAN single point, 6 runs (78 to 81 atoms): 6 to 17 s each on 16 vCPUs (AMD EPYC, Intel Xeon).", "HSE06 single point, 6 runs (78 to 81 atoms): 14 to 53 s each on 16 vCPUs (AMD EPYC, Intel Xeon)."]}